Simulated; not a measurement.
{"formula": "MgB9N", "space_group": "R-3m", "property": "orbital make-up of the electronic states", "method": {"name": "r²SCAN, with Löwdin's projections of the states", "program": "our DFT code", "known_error": "In our tests on 61 crystals, our DFT code and VASP agreed within 0.05 eV on a centre and 1 point on a share nine times in ten, but another choice of orbitals often changes a share by 10 to 60% of itself, and typically moves a centre by 0.1 eV, or by 0.3 for an early metal's d and 0.7 for a metal's p."}, "notes": ["Our DFT code projects the states on free atoms' orbitals, made orthogonal by Löwdin's method, and our own script averages over energy, so counts and shares are approximate.", "A shell's centre is the mean energy of the middle 80% of its filled states, over all its element's atoms, and its marks are the means around their 10% and 90% points. Its count includes its share of the bonds, so a formally empty shell has one too.", "What a shell has below the lowest energy that is counted, as in the 2s bands of N, O and F, is left out, so its count can be short.", "Energies are from the valence-band top, and states are counted down to −12 eV. A shell may have gaps between its marks, so its centre is a mean and needn't be a level. Weight in a distant band can pull a mark far out, and the centre too.", "The shares of the highest filled and the lowest empty state are means over any states that are degenerate with them. Those within 0.3 eV can differ, since a flatter band nearby can outweigh that state.", "The rest of the states lies in shells that aren't named, such as most elements' outer s, or in no orbital, as between the atoms. Most metals' empty p shells aren't projected on, so their neighbours' counts and shares take in part of that weight.", "The remaining notes are on the crystal's structure and ground state.", "The gap in r²SCAN is typically 20 to 30% too narrow, by our tests."], "values": {"filled_shells": {"B 2p": {"electrons_per_atom": 2.3, "centre_eV": -4.55, "lower_mark_eV": -9.6, "upper_mark_eV": -1.2}, "N 2p": {"electrons_per_atom": 4.3, "centre_eV": -4.89, "lower_mark_eV": -8.5, "upper_mark_eV": -1.2}}, "shares_within_0.3_eV_of_the_valence_band_top_percent": {"B 2p": 71, "N 2p": 23, "the rest": 6}, "shares_within_0.3_eV_of_the_conduction_band_bottom_percent": {"B 2p": 79, "the rest": 21}, "shares_of_the_highest_filled_state_percent": {"B 2p": 74, "N 2p": 22, "the rest": 4}, "shares_of_the_lowest_empty_state_percent": {"B 2p": 81, "the rest": 19}}, "structure": {"cell": {"a": 5.478, "c": 19.987}, "sites": [["Mg", "6c", 0, 0, 0.1959], ["B", "18h", 0.1059, 0.8941, 0.5361], ["B", "18h", 0.1078, 0.8922, 0.0676], ["B", "18h", 0.1562, 0.8438, 0.6827], ["N", "6c", 0, 0, 0.3004]], "relaxed_in": "r²SCAN", "starting_structure": "a measured one from the Crystallography Open Database"}, "ground_state": {"method": "r²SCAN", "program": "our DFT code", "energy_above_hull_meV_per_atom": 0, "magnetic_order": "none"}, "run_times": {"this_property": ["Our DFT code, r²SCAN single point with density of states (22 atoms, 6×6×6 k-mesh, 12×12×12 k-mesh for the density of states): 10 s on 16 vCPUs (AMD EPYC)."]}}